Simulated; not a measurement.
{"formula": "ScAl7N8", "space_group": "Cm", "property": "point defect", "of": {"defect": "Zr on Sc's site"}, "method": {"name": "r²SCAN supercell at one k-point, searched from several starting structures in PBEsol, corrected for its size, and set against HSE06's band edges, with the energies of the states that are stable or nearly so from a larger supercell of 128 atoms", "program": "VASP 6.6.1, with our DFT code for the band edges and the permittivity, and pydefect 0.10.1 for the correction", "known_error": "Twenty donors' levels were 0.15 eV from measured ones on average, but the seven deeper than 0.1 eV were 0.4 off and the worst 1.4; formation energies were 0.5 eV off for Schottky and Frenkel pairs, nearly all in halides, and a like calculation of neutral oxygen vacancies was 0.8 eV off; those tests had no larger supercell."}, "notes": ["Charges from +1 to −3 were calculated, in a supercell of 64 atoms whose images lie 9.8 Å apart. There, at one mean-value k-point, away from Γ, VASP relaxed 24 defect structures with PBEsol, and then, with r²SCAN, the best at each charge that the defect held. A relaxation stops, often at its first step in the second functional, once it is predicted to gain under 4 meV more in the first or 8 meV in the second, and that gain is counted. One that runs out of steps may have up to 50 meV left. The size correction (after Kumagai and Oba) uses a static permittivity of 8.4 to 10.0 by axis.", "Where Zr has a partly filled d or f shell, its levels are less sure, since r²SCAN misplaces such a shell.", "The remaining notes are on the crystal's structure and ground state.", "The gap in r²SCAN is typically 20 to 30% too narrow, by our tests."], "caution": "Some of these results are doubtful; see the notes after them.", "structure": {"cell": {"a": 10.037, "b": 6.321, "c": 7.426, "beta": 132.42}, "sites": [["Sc", "2a", 0, 0, 0], ["Al", "2a", 0.0914, 0, 0.6677], ["Al", "2a", 0.5068, 0, 0.0055], ["Al", "2a", 0.5827, 0, 0.6645], ["Al", "4b", 0.2544, 0.253, 0.5017], ["Al", "4b", 0.3413, 0.2476, 0.1728], ["N", "2a", 0.2063, 0, 1.0004], ["N", "2a", 0.2828, 0, 0.6683], ["N", "2a", 0.7004, 0, 0.0034], ["N", "2a", 0.762, 0, 0.6476], ["N", "4b", 0.0329, 0.2643, 0.1804], ["N", "4b", 0.4455, 0.2523, 0.5033]], "relaxed_in": "r²SCAN", "starting_structure": "an ordered model of a disordered alloy, made by putting other elements into a structure from the Materials Project or the Crystallography Open Database and relaxing it with the learned potential PET-OMat"}, "values": {"host_band_gap_eV": 5.35, "stable_charges": [1, 0], "further_charges_may_be_stable": true, "transition_levels": [{"charges": "+1/0", "above_valence_band_eV": null, "below_conduction_band_eV": null}], "formation_energy_with_fermi_level_at_valence_band_top_eV": {"+1": -2.28, "0": null, "-1": 8.1}, "formation_energy_with_fermi_level_in_mid_gap_eV": 0.39, "growth_for_these_energies": {"favours_the_defect": "most", "chemical_potentials_from_elements_at_0_K_eV": {"Zr": -3.31, "Sc": -3.33}, "in_equilibrium_with": ["the phases into which the crystal would decompose, in its place", "solid AlN from the Materials Project", "solid Sc₅ZrN₆ from Alexandria"]}, "unpaired_electrons": {"+1": 0, "0": 1}}, "ground_state": {"method": "r²SCAN", "program": "our DFT code", "energy_above_hull_meV_per_atom": 84, "magnetic_order": "none"}, "notes_on_the_results": {"notes": ["Aligned by the mean electrostatic potential, HSE06's valence-band top lies 0.64 eV below r²SCAN's, and its conduction-band bottom 0.03 eV above r²SCAN's, whose gap is 4.67 eV with the supercell's settings. Unless it is said below, a deep level stays put while those edges move, so its depth changes by that edge's shift.", "With r²SCAN, VASP also relaxed the states that are stable or nearly so in a larger supercell, of 128 atoms whose images lie 11.9 Å apart, and corrected them likewise. That changed their energies by −0.01 eV at +1 and −0.03 eV at 0 with the electron trapped. The results include those changes, while the structures, the relaxation that follows a capture and any other state's energy are the first cell's. Counting from the valence-band top, the first cell alone gave (+1/0) at 4.35 eV. Not all of that is settled.", "It isn't known whether the defect can turn negative.", "At a charge of +1, it has 4 N at 2.03 to 2.07 Å, where Sc had 4 N at 2.02 to 2.07 Å. At a charge of 0 the defect has the localised electron. 79% of its orbital is on one Zr. The Zr's 5 bonds to N, of 2.03 to 2.98 Å, change by between −0.14 and +0.14 Å.", "These energies put the crystal 84 meV per atom above its competing phases of other formulas, so it is taken as level with them, which narrows the chemical potentials' range or fixes them.", "The following capture's numbers are only for information, and aren't settled, since the energy of one of its two charges isn't. At a charge of 0 the defect can capture a hole from the valence-band top, which frees 4.33 eV. The atoms then move, by 1.6 amu^½ Å in mass-weighted distance, and give 0.76 eV to phonons, so the emission peaks at 3.57 eV. Of that relaxation, 0.24 eV is the correction for the cell's size, mostly for the ions' polarisation beyond it. The motion and its forces are only those within the cell. By the forces that set off that motion, the phonons' mean energy is 81 meV, and so the Huang–Rhys factor is 9.4. That makes the band 0.59 eV wide at half its height in the cold, and 0.61 eV at 300 K. The two states' parabolas cross 4.2 eV up, which is the classical barrier to capture without light. Any error in HSE06's gap passes into these energies.", "At a charge of 0 the electron settles deeply on Zr, whose empty d levels r²SCAN may put far too low, so that charge's energy and levels aren't settled.", "These numbers aren't settled, and are only for information. With the Fermi level at the valence-band top, the formation energy came out at 2.05 eV at a charge of 0. A localised carrier's energy is from an orbital of the distorted cell without it, and moves with its band edge from r²SCAN to HSE06. Counted from the valence-band top, the runs put the level (+1/0) at 4.33 eV.", "With the Fermi level at the valence-band top, the formation energy is 13.82 eV at a charge of −2 and 20.13 eV at −3. By these runs those charges are never stable, and in a larger cell the defect may not keep them.", "N₂ is taken as no richer than at 1000 K and 1 bar, and all else is at 0 K. With the Fermi level less than 2.28 eV above the valence-band top its energy is below zero, so it would form until it had pushed the Fermi level back. No growth is in equilibrium with so unstable a crystal. Its own atoms' chemical potentials are on average 0.08 eV higher than those that are used, and one element's may be several times that, which would shift the formation energies, but not the levels.", "Only the nearest neighbours are listed, so longer bonds may be left out. HSE06 often makes so wide a gap too narrow, by a few tenths of an eV or, in the widest, by over 2 eV, so levels may lie further from one edge or both than is given, and one just inside the true gap may be missed. The edges' error also passes into the formation energies of charged states, and of those with a shallow or localised carrier."]}, "run_times": {"this_property": ["Our DFT code, r²SCAN single point (16 atoms, 63 k-points): 8 s on 4 vCPUs (AMD EPYC).", "Our DFT code, HSE06 single point with band energies (16 atoms, 32 k-points, bands at 3 k-points): 47 s on 16 vCPUs (AMD EPYC).", "Our DFT code, r²SCAN single point with band energies (16 atoms, 108 k-points, bands at 4 k-points): 12 s on 4 vCPUs (AMD EPYC).", "Our DFT code, r²SCAN DFPT Γ-point phonons, permittivity and Born charges with their ground state (16 atoms, 63 k-points, 63-point k-mesh for the density and further k-points of its own for the field's response): 95 s on 16 vCPUs (Intel Xeon).", "pydefect, finite-size charge corrections, 33 runs: 1 to 3 s each on 4 vCPUs, summing to 66 s.", "Its runs, timed or not, include those on the perfect crystal, and any on an element, but not those behind its hull of competing phases."]}}